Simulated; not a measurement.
{"formula": "SnO2", "crystal": "SnO2", "space_group": "P4_2/mnm", "property": "how much a point defect lowers the lattice thermal conductivity", "of": {"defect": "Ca on Sn's site", "site": "2a (0, 0, 0)", "charge": -2, "unpaired_electrons": 0, "guest's_distance_from_that_site_in_r²SCAN_Å": 0.0, "masses_amu": {"Ca": 40.1, "Sn": 118.7}, "1e20_per_cm3_as_percent_of_the_atoms": 0.12}, "series": ["Defects on Sn's site in SnO2, at a charge of −2, as scatterers of heat", "Ca on Sn's site in SnO2, at each charge, as a scatterer of heat", "Ca on Sn's site in different crystals, at a charge of −2, as a scatterer of heat"], "method": {"programs": "VASP 6.6.1 for the forces, phono3py 4.13 for three-phonon scattering and the Boltzmann equation, FourPhonon 1.3 for four-phonon scattering, and our own scripts for the sum over the three lowest branches, isotope scattering (by Tamura's formula), relaxations, force constants and T-matrix", "steps": ["The defect's spin and starting structure were taken from a separate search of ours in VASP, among several structures. By that search's energies in r²SCAN, set against HSE06's band edges, this is its stable charge for Fermi levels from 1.5 to 2.85 eV above the valence-band top, in a gap of 2.85 eV.", "It was relaxed in r²SCAN in supercells of 72 and 192 sites, and from r²SCAN's structure in HSE06 and in PBEsol in 72, each at that method's own lattice constants, in a uniform background charge. Its distances and stretching constants are given for the large supercell in r²SCAN, and for the small one in the other two.", "In each of those, force constants were calculated for the guest and its first neighbours, and for any far-moved or spin-bearing atoms and their neighbours, by moves of ±0.02 Å, with symmetry used for equivalent atoms. In r²SCAN's small supercell that was done for the nearest 9 atoms, out to about the second neighbours, and every method takes the outer ones' part from there. HSE06 and PBEsol take the change from the small supercell to the large one from r²SCAN. Further out, to about 9 Å, the change in the force constants comes from the defect's strain and the pure crystal's third-order constants.", "Each phonon's rate of scattering is the T-matrix's, which holds to all orders for one defect in an endless crystal (after Mingo and others, 2010). It's averaged over the defect's orientations, multiplied by the concentration, and added to the phonon's other rates. A rate that is given for a frequency is a weighted mean over the phonons within about 12% of it, each scaled to it as the fourth power (or within about 20% and as the square, for the pure crystal's). So near a sharp resonance it can be far from the rate at that very frequency. Mass and bonds interfere, so their separate parts don't add up to the whole. A resonance here is a frequency at which one scattering channel's phase shift rises through an odd multiple of π/2, where that channel scatters as strongly as it can. It may be sharp or very broad, and is counted only if the shift goes on by at least 0.1π before it falls back. The shifts are found with the crystal's spectrum smoothed over about 0.2% of its highest frequency, so a resonance that needs a sharper feature of that spectrum, such as a flat band's edge, isn't counted. In 200 tests on coarser grids of frequencies and wavevectors, 96% gave the same result within 3%. In the others the lowest resonance moved by up to 60%, or was found on only one grid.", "The pure crystal was relaxed in each method, at 0 K and with no thermal expansion. HSE06's was relaxed in r²SCAN with the hybrid's change in the forces and stress added, as found in a supercell of 72 atoms.", "Its harmonic force constants come from moving each atom by ±0.02 Å, in r²SCAN in a supercell of 192 atoms. HSE06's and PBEsol's are those, plus the method's own difference from r²SCAN in 72 atoms. Each supercell has one k-point, away from Γ, and a cutoff of 420 eV. The dipoles' long-range part has VASP's Born charges in PBEsol, and the electronic permittivity in r²SCAN from our DFT code. It's multiplied by 1.06 in HSE06 and 0.89 in PBEsol, as fitted to their distant force constants.", "Its third- and fourth-order constants were fitted to the forces in small, randomly shaken supercells, in r²SCAN and in PBEsol. HSE06 has no fit of its own. It takes r²SCAN's, with the third order multiplied by 1.00, the ratio of the two methods' cubic forces in one shaken supercell.", "The conductivity is the lattice's alone, with three-phonon, four-phonon and natural isotope scattering, and is a mean over directions unless one is named. Relaxation times were summed over a mesh of 7,225 wavevectors, except in the three lowest branches, which our own script summed over 6,000 distinct ones that crowd towards Γ. There the three- and four-phonon rates are interpolated, with the three-phonon ones near Γ calculated on meshes two and four times as fine. For longer waves than were calculated, both are taken to fall as the square of the frequency. What the full solution of the Boltzmann equation adds to the relaxation times' result was taken from a mesh of 1,053 wavevectors, and the tunnelling between branches was added."], "known_error": "This method missed our pass mark against measurements at 300 K. For 11 impurities that give few free carriers, r²SCAN's added thermal resistivity is typically off by a factor of 1.6, either way, where the mark was 1.5. The worst three are off by 2.5 to 3, and the conductivity itself typically by 22%. Of 21 pairs of their samples that differ clearly, 15 are in the right order. A twelfth impurity gave no result. No oxide is in that check. It's much worse for dopants that give free carriers. For five in Si, 3C-SiC and GaN, the measured added resistivity is typically four times r²SCAN's, and can be far more, probably because the carriers' own scattering is left out. So these values aren't those of a crystal with that many free carriers. The change in the force constants is cut off beyond the nearest atoms, in every method alike. Against r²SCAN's own forces for a frozen sound wave, on ten dopants, that put the bonds' part of the scattering off by about 10% in the middle of the acoustic band, and by a typical factor of 1.5 (2.7 at worst) at the lowest frequencies tested, either way. Against published calculations of 12 defects, r²SCAN's added resistivity is within 40% for nine. For three shallow dopants it's about two to four times smaller than theirs, which we haven't explained."}, "results": {"r²SCAN": {"mean_conductivity_at_300_K_without_free_carriers_W_per_m_K": {"pure": 47.4, "1e17 per cm³": 47.4, "1e18 per cm³": 47.3, "1e19 per cm³": 46.0, "1e20 per cm³": 37.9, "1e21 per cm³": 19.8}, "defects_per_cm3_that_lower_it_by": {"a tenth": 4e+19, "half": 6.1e+20}, "with_1e20_defects_per_cm3": {"fall_at_300_K_percent": 20, "added_thermal_resistivity_at_300_K_m_K_per_kW": 5.3, "conductivity_at_300_K_with_part_of_the_scattering_W_per_m_K": {"the change of mass alone": 41.7, "the change of the bonds alone": 36.3}, "other_conductivities_W_per_m_K": {"across c, at 300 K": {"pure": 41.5, "with_defects": 34.2}, "along c, at 300 K": {"pure": 59.2, "with_defects": 45.4}, "at 200 K": {"pure": 80.8, "with_defects": 58.0}, "at 400 K": {"pure": 33.2, "with_defects": 28.2}, "at 600 K": {"pure": 20.8, "with_defects": 18.7}, "with boundaries that limit free paths to 20 nm, at 300 K": {"pure": 12.1, "with_defects": 10.3}, "with boundaries that limit free paths to 100 nm, at 300 K": {"pure": 23.9, "with_defects": 18.9}, "with boundaries that limit free paths to 1000 nm, at 300 K": {"pure": 37.8, "with_defects": 29.3}}, "below_which_half_of_the_heat_is_carried_by_relaxation_times_at_300_K": {"frequency_THz": {"pure": 3.1}, "free_path_nm": {"pure": 80}}, "mean_scattering_rates_of_phonons_at_300_K_per_ns": {"1.5 THz": {"by_the_defects": 0.84, "by_their_mass_alone": 0.32, "by_their_bonds_alone": 0.74, "in_the_pure_crystal": 15}, "2 THz": {"by_the_defects": 2.4, "by_their_mass_alone": 1.1, "by_their_bonds_alone": 4.8, "in_the_pure_crystal": 26}, "3 THz": {"by_the_defects": 21, "by_their_mass_alone": 6.2, "by_their_bonds_alone": 52, "in_the_pure_crystal": 52}, "4 THz": {"by_the_defects": 52, "by_their_mass_alone": 25, "by_their_bonds_alone": 61, "in_the_pure_crystal": 90}, "6 THz": {"by_the_defects": 120, "by_their_mass_alone": 53, "by_their_bonds_alone": 100, "in_the_pure_crystal": 170}, "8 THz": {"by_the_defects": 93, "by_their_mass_alone": 40, "by_their_bonds_alone": 92, "in_the_pure_crystal": 230}}}, "lowest_resonance": {"frequency_THz": 6.3}, "the_guest's_neighbours": [{"to": "2 O", "distance_Å": 2.2, "stretching_constant_eV_per_Å2": 6.0}, {"to": "4 O", "distance_Å": 2.25, "stretching_constant_eV_per_Å2": 4.6}], "Sn's_neighbours_in_the_pure_crystal": [{"to": "6 O", "distance_Å": 2.07, "stretching_constant_eV_per_Å2": 7.8}], "principal_stiffnesses_against_moving_that_atom_alone_eV_per_Å2": {"Ca": [9.2, 15.9, 18.2], "Sn in the pure crystal": [20.3, 25.1, 33.6]}}, "HSE06": {"mean_conductivity_at_300_K_without_free_carriers_W_per_m_K": {"pure": 47.9, "1e17 per cm³": 47.9, "1e18 per cm³": 47.8, "1e19 per cm³": 46.6, "1e20 per cm³": 38.6, "1e21 per cm³": 20.3}, "defects_per_cm3_that_lower_it_by": {"a tenth": 4.1e+19, "half": 6.4e+20}, "with_1e20_defects_per_cm3": {"fall_at_300_K_percent": 19, "added_thermal_resistivity_at_300_K_m_K_per_kW": 5.0, "conductivity_at_300_K_with_part_of_the_scattering_W_per_m_K": {"the change of mass alone": 42.4, "the change of the bonds alone": 37.2}, "other_conductivities_W_per_m_K": {"across c, at 300 K": {"pure": 41.7, "with_defects": 34.7}, "along c, at 300 K": {"pure": 60.4, "with_defects": 46.4}, "at 200 K": {"pure": 82.1, "with_defects": 59.3}, "at 400 K": {"pure": 33.6, "with_defects": 28.7}, "at 600 K": {"pure": 21.0, "with_defects": 19.0}, "with boundaries that limit free paths to 20 nm, at 300 K": {"pure": 12.4, "with_defects": 10.5}, "with boundaries that limit free paths to 100 nm, at 300 K": {"pure": 24.1, "with_defects": 19.2}, "with boundaries that limit free paths to 1000 nm, at 300 K": {"pure": 38.1, "with_defects": 29.8}}, "below_which_half_of_the_heat_is_carried_by_relaxation_times_at_300_K": {"frequency_THz": {"pure": 3.1}, "free_path_nm": {"pure": 83}}, "mean_scattering_rates_of_phonons_at_300_K_per_ns": {"1.5 THz": {"by_the_defects": 0.8, "by_their_mass_alone": 0.32, "by_their_bonds_alone": 0.67, "in_the_pure_crystal": 14}, "2 THz": {"by_the_defects": 2.3, "by_their_mass_alone": 1.0, "by_their_bonds_alone": 3.6, "in_the_pure_crystal": 25}, "3 THz": {"by_the_defects": 16, "by_their_mass_alone": 6.0, "by_their_bonds_alone": 56, "in_the_pure_crystal": 51}, "4 THz": {"by_the_defects": 49, "by_their_mass_alone": 24, "by_their_bonds_alone": 55, "in_the_pure_crystal": 90}, "6 THz": {"by_the_defects": 110, "by_their_mass_alone": 53, "by_their_bonds_alone": 97, "in_the_pure_crystal": 170}, "8 THz": {"by_the_defects": 96, "by_their_mass_alone": 33, "by_their_bonds_alone": 98, "in_the_pure_crystal": 220}}}, "lowest_resonance": {"frequency_THz": 6.5}, "the_guest's_neighbours": [{"to": "2 O", "distance_Å": 2.2, "stretching_constant_eV_per_Å2": 5.7}, {"to": "4 O", "distance_Å": 2.24, "stretching_constant_eV_per_Å2": 4.5}], "Sn's_neighbours_in_the_pure_crystal": [{"to": "6 O", "distance_Å": 2.06, "stretching_constant_eV_per_Å2": 7.6}], "principal_stiffnesses_against_moving_that_atom_alone_eV_per_Å2": {"Ca": [9.1, 15.1, 18.0], "Sn in the pure crystal": [20.4, 24.5, 33.9]}}, "PBEsol": {"mean_conductivity_at_300_K_without_free_carriers_W_per_m_K": {"pure": 38.6, "1e17 per cm³": 38.6, "1e18 per cm³": 38.5, "1e19 per cm³": 37.6, "1e20 per cm³": 31.2, "1e21 per cm³": 16.7}, "defects_per_cm3_that_lower_it_by": {"a tenth": 4.3e+19, "half": 6.6e+20}, "with_1e20_defects_per_cm3": {"fall_at_300_K_percent": 19, "added_thermal_resistivity_at_300_K_m_K_per_kW": 6.1, "conductivity_at_300_K_with_part_of_the_scattering_W_per_m_K": {"the change of mass alone": 34.3, "the change of the bonds alone": 30.1}, "other_conductivities_W_per_m_K": {"across c, at 300 K": {"pure": 33.7, "with_defects": 28.1}, "along c, at 300 K": {"pure": 48.3, "with_defects": 37.6}, "at 200 K": {"pure": 65.4, "with_defects": 47.5}, "at 400 K": {"pure": 27.1, "with_defects": 23.2}, "at 600 K": {"pure": 16.9, "with_defects": 15.3}, "with boundaries that limit free paths to 20 nm, at 300 K": {"pure": 10.9, "with_defects": 9.29}, "with boundaries that limit free paths to 100 nm, at 300 K": {"pure": 20.7, "with_defects": 16.5}, "with boundaries that limit free paths to 1000 nm, at 300 K": {"pure": 31.4, "with_defects": 24.7}}, "below_which_half_of_the_heat_is_carried_by_relaxation_times_at_300_K": {"frequency_THz": {"pure": 3.0}, "free_path_nm": {"pure": 68}}, "mean_scattering_rates_of_phonons_at_300_K_per_ns": {"1.5 THz": {"by_the_defects": 0.99, "by_their_mass_alone": 0.38, "by_their_bonds_alone": 0.96, "in_the_pure_crystal": 19}, "2 THz": {"by_the_defects": 2.9, "by_their_mass_alone": 1.3, "by_their_bonds_alone": 11, "in_the_pure_crystal": 33}, "3 THz": {"by_the_defects": 43, "by_their_mass_alone": 8.9, "by_their_bonds_alone": 60, "in_the_pure_crystal": 65}, "4 THz": {"by_the_defects": 60, "by_their_mass_alone": 33, "by_their_bonds_alone": 61, "in_the_pure_crystal": 110}, "6 THz": {"by_the_defects": 120, "by_their_mass_alone": 41, "by_their_bonds_alone": 110, "in_the_pure_crystal": 170}, "8 THz": {"by_the_defects": 83, "by_their_mass_alone": 65, "by_their_bonds_alone": 74, "in_the_pure_crystal": 310}}}, "lowest_resonance": {"frequency_THz": 5.8}, "the_guest's_neighbours": [{"to": "2 O", "distance_Å": 2.19, "stretching_constant_eV_per_Å2": 5.5}, {"to": "4 O", "distance_Å": 2.24, "stretching_constant_eV_per_Å2": 4.5}], "Sn's_neighbours_in_the_pure_crystal": [{"to": "6 O", "distance_Å": 2.07, "stretching_constant_eV_per_Å2": 7.3}], "principal_stiffnesses_against_moving_that_atom_alone_eV_per_Å2": {"Ca": [8.5, 14.1, 16.8], "Sn in the pure crystal": [18.6, 22.7, 31.2]}}}, "agreement": "At 300 K, 1e20 of these defects per cm³ lower the mean conductivity by 20% in r²SCAN, 19% in HSE06 and 19% in PBEsol. So the methods roughly agree on the added resistivity, whose largest value is 1.21 times the smallest. Beside that of the Sn that it replaces, the guest's mean stiffness is 45% lower in r²SCAN, 47% lower in HSE06 and 46% lower in PBEsol. In every method the change of the bonds alone scatters more than that of mass. The lowest resonance is at 6.3 THz in r²SCAN, 6.5 THz in HSE06 and 5.8 THz in PBEsol.", "structure": {"host": {"cell_in_Å": {"r²SCAN": {"a": 4.765, "c": 3.207}, "HSE06": {"a": 4.756, "c": 3.194}, "PBEsol": {"a": 4.772, "c": 3.216}}, "sites_in_r²SCAN": [["Sn", "2a", 0.0, 0.0, 0.0], ["O", "4f", 0.3058, 0.3058, 0.0]], "starting_structure": "a measured one from the Crystallography Open Database"}, "the_guest's_place_in_r²SCAN_as_fractions_of_the_cell": [0.0, 0.0, 0.0], "nearby_atoms_in_r²SCAN_in_Å_from_the_guest_with_x_along_a_and_y_in_the_plane_of_a_and_b": [["Ca", 0.0, 0.0, 0.0], ["O", 1.56, 1.56, 0.0], ["O", -1.56, -1.56, 0.0], ["O", 0.98, -0.98, 1.77], ["O", -0.98, 0.98, 1.77], ["O", 0.98, -0.98, -1.77], ["O", -0.98, 0.98, -1.77], ["Sn", 0.0, 0.0, 3.2], ["Sn", 0.0, 0.0, -3.2]]}, "notes": {"on all the methods": ["These values are for this defect alone, spread at random, with no clusters or precipitates. The higher concentrations may be far more than the crystal can dissolve.", "A charged defect comes with free carriers or with other defects that balance its charge, and their own scattering is left out, as is any heat that carriers conduct. For a shallow dopant, the free carriers can scatter more than the dopant does.", "The charge's pull on the ions is included only within the supercell. In 16 tests in r²SCAN, carrying it on to 11 Å by Coulomb's law typically raised the added resistivity by about 10% (from −4 to +21%), so it's probably a little low here, unless other charges screen that pull. The rates at the lowest frequencies typically rose by half, and at most nearly threefold, while some others fell. In 56 more tests it moved the lowest resonance by over 10% in about a tenth, and at most by a factor of two.", "Spin–orbit coupling is left out.", "In r²SCAN, the added resistivity at 1e20 per cm³ changes by 1.9% without the finest mesh of wavevectors, by relaxation times, and by 7.4% if the second neighbours' own force constants come from the strain alone.", "The pure crystal's own force constants and scattering rates were calculated once beforehand, in 563 core-hours, which the runs below leave out.", "VASP prints its BRMIX warning once in a charged cell's first, rough run, since that starts from neutral atoms' density. That one is harmless."]}, "run_times": ["r²SCAN relaxation in VASP (72 atoms): 536 s on 16 vCPUs (AMD EPYC).", "r²SCAN force constants in VASP (72 atoms): 2,038 s on 16 vCPUs (Intel Xeon).", "the change in the force constants, and the supercell's stability, 4 runs: 2 s each on 4 vCPUs (AMD EPYC, Intel Xeon).", "r²SCAN relaxation in VASP (192 atoms): 3,017 s on 32 vCPUs (AMD EPYC).", "r²SCAN force constants in VASP, 3 runs (192 atoms): 3,162 to 4,266 s each on 32 vCPUs (AMD EPYC).", "the T-matrix, and the Boltzmann equation in phono3py, 3 runs: 281 to 329 s each on 16 vCPUs (AMD EPYC, Intel Xeon).", "the scattering's phase shifts, for any resonances, 3 runs: 85 to 114 s each on 16 vCPUs (AMD EPYC).", "HSE06 relaxation in VASP (72 atoms): 437 s on 32 vCPUs (Intel Xeon).", "HSE06 force constants in VASP, 3 runs (72 atoms): 1,521 to 1,873 s each on 32 vCPUs (AMD EPYC, Intel Xeon).", "PBEsol relaxation in VASP (72 atoms): 297 s on 16 vCPUs (Intel Xeon).", "PBEsol force constants in VASP (72 atoms): 1,010 s on 16 vCPUs (AMD EPYC)."]}